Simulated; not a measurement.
{"series": "dissociative adsorption, as the crystal changes (reaction: H₂S(g) → SH* + H*; face: (111)B-2×2; cover of the other sites: none; at two atoms of one trimer (bare As and bare As))", "what_changes": "the crystal", "about": "These values are gathered from the members' own records, and the series may have further members that aren't given here. A pair of members is compared in the methods that have both. The methods disagree on it if two put it in opposite orders, each by more than any stated margin, and it's otherwise too close to tell if one is within that margin. Signs are counted likewise. A percentage is null where the mean size is within the margin. Agreement between methods doesn't show that they're right.", "quantities": [{"quantity": "the barrier from the lowest earlier minimum on the surface to the saddle, in eV", "methods_and_checks": ["Plane-wave PAW DFT on slabs in the DFT code, with no zero-point terms. A learned potential proposed the structures, r²SCAN+rVV10 converged them, and any other method is a single point on those. This sort of step missed our check against measurements. Against 3 measured activation energies of hydrides' and HCl's sticking on Si(001) and Ge(001), with zero-point terms added and the lowest of our mechanisms for each, r²SCAN+rVV10 was off by 0.33 eV on average (98% of their mean size), and too low in each. On the same structures the error was 0.26 eV (77%) in HSE06-D3(BJ), 0.21 eV (62%) in rev-vdW-DF2, 0.19 eV (57%) in RPBE. An apparent activation energy of sticking is only a rough measure of the saddle's energy from the gas. RPBE has no dispersion term, so can put a state that dispersion binds, as it does a large adsorbed molecule, far too high. The methods' agreement is therefore also counted without it."], "members": [{"member": "GaAs", "note": "Its own record lists a doubt. ", "r²SCAN+rVV10": 1.7, "HSE06-D3(BJ)": 1.83, "rev-vdW-DF2": 1.57, "RPBE": 1.61, "ωB97M-V": 2.1}, {"member": "InAs", "note": "Its own record lists a doubt. ", "r²SCAN+rVV10": 1.6, "HSE06-D3(BJ)": 1.73, "rev-vdW-DF2": 1.46, "RPBE": 1.39, "ωB97M-V": 2.04}], "agreement": {"margin": 0.03, "all methods but RPBE": {"on_each_member's_sign": {"agree": 2, "disagree": 0}, "on_each_pair's_order": {"agree": 1, "disagree": 0}}, "all methods": {"on_each_member's_sign": {"agree": 2, "disagree": 0}, "on_each_pair's_order": {"agree": 1, "disagree": 0}}, "HSE06-D3(BJ) against r²SCAN+rVV10": {"on_each_member's_sign": {"agree": 2, "disagree": 0}, "on_each_pair's_order": {"agree": 1, "disagree": 0}, "mean_difference": 0.13, "mean_absolute_difference_as_percent_of_the_mean_size": 7.9, "mean_absolute_difference_in_changes_between_members_as_percent_of_their_mean_size": 0.0}, "rev-vdW-DF2 against r²SCAN+rVV10": {"on_each_member's_sign": {"agree": 2, "disagree": 0}, "on_each_pair's_order": {"agree": 1, "disagree": 0}, "mean_difference": -0.135, "mean_absolute_difference_as_percent_of_the_mean_size": 8.2, "mean_absolute_difference_in_changes_between_members_as_percent_of_their_mean_size": 10.0}, "ωB97M-V against r²SCAN+rVV10": {"on_each_member's_sign": {"agree": 2, "disagree": 0}, "on_each_pair's_order": {"agree": 1, "disagree": 0}, "mean_difference": 0.42, "mean_absolute_difference_as_percent_of_the_mean_size": 25.5, "mean_absolute_difference_in_changes_between_members_as_percent_of_their_mean_size": 40.0}, "RPBE against r²SCAN+rVV10": {"on_each_member's_sign": {"agree": 2, "disagree": 0}, "on_each_pair's_order": {"agree": 1, "disagree": 0}, "mean_difference": -0.15, "mean_absolute_difference_as_percent_of_the_mean_size": 9.1, "mean_absolute_difference_in_changes_between_members_as_percent_of_their_mean_size": 120.0}}}, {"quantity": "the largest rise on the whole way from the reactants to the products, any desorption included, in eV", "methods_and_checks": ["Plane-wave PAW DFT on slabs in the DFT code, with no zero-point terms. A learned potential proposed the structures, r²SCAN+rVV10 converged them, and any other method is a single point on those. This sort of step missed our check against measurements. Against 3 measured activation energies of hydrides' and HCl's sticking on Si(001) and Ge(001), with zero-point terms added and the lowest of our mechanisms for each, r²SCAN+rVV10 was off by 0.33 eV on average (98% of their mean size), and too low in each. On the same structures the error was 0.26 eV (77%) in HSE06-D3(BJ), 0.21 eV (62%) in rev-vdW-DF2, 0.19 eV (57%) in RPBE. An apparent activation energy of sticking is only a rough measure of the saddle's energy from the gas. RPBE has no dispersion term, so can put a state that dispersion binds, as it does a large adsorbed molecule, far too high. The methods' agreement is therefore also counted without it."], "members": [{"member": "GaAs", "note": "Its own record lists a doubt. ", "r²SCAN+rVV10": 1.7, "HSE06-D3(BJ)": 1.83, "rev-vdW-DF2": 1.57, "RPBE": 1.64, "ωB97M-V": 2.1}, {"member": "InAs", "note": "Its own record lists a doubt. ", "r²SCAN+rVV10": 1.6, "HSE06-D3(BJ)": 1.73, "rev-vdW-DF2": 1.46, "RPBE": 1.55, "ωB97M-V": 2.04}], "agreement": {"margin": 0.03, "all methods but RPBE": {"on_each_member's_sign": {"agree": 2, "disagree": 0}, "on_each_pair's_order": {"agree": 1, "disagree": 0}}, "all methods": {"on_each_member's_sign": {"agree": 2, "disagree": 0}, "on_each_pair's_order": {"agree": 1, "disagree": 0}}, "HSE06-D3(BJ) against r²SCAN+rVV10": {"on_each_member's_sign": {"agree": 2, "disagree": 0}, "on_each_pair's_order": {"agree": 1, "disagree": 0}, "mean_difference": 0.13, "mean_absolute_difference_as_percent_of_the_mean_size": 7.9, "mean_absolute_difference_in_changes_between_members_as_percent_of_their_mean_size": 0.0}, "rev-vdW-DF2 against r²SCAN+rVV10": {"on_each_member's_sign": {"agree": 2, "disagree": 0}, "on_each_pair's_order": {"agree": 1, "disagree": 0}, "mean_difference": -0.135, "mean_absolute_difference_as_percent_of_the_mean_size": 8.2, "mean_absolute_difference_in_changes_between_members_as_percent_of_their_mean_size": 10.0}, "ωB97M-V against r²SCAN+rVV10": {"on_each_member's_sign": {"agree": 2, "disagree": 0}, "on_each_pair's_order": {"agree": 1, "disagree": 0}, "mean_difference": 0.42, "mean_absolute_difference_as_percent_of_the_mean_size": 25.5, "mean_absolute_difference_in_changes_between_members_as_percent_of_their_mean_size": 40.0}, "RPBE against r²SCAN+rVV10": {"on_each_member's_sign": {"agree": 2, "disagree": 0}, "on_each_pair's_order": {"agree": 1, "disagree": 0}, "mean_difference": -0.055, "mean_absolute_difference_as_percent_of_the_mean_size": 3.3, "mean_absolute_difference_in_changes_between_members_as_percent_of_their_mean_size": 10.0}}}, {"quantity": "the saddle's energy from the gas, in eV", "methods_and_checks": ["Plane-wave PAW DFT on slabs in the DFT code, with no zero-point terms. A learned potential proposed the structures, r²SCAN+rVV10 converged them, and any other method is a single point on those. This sort of step missed our check against measurements. Against 3 measured activation energies of hydrides' and HCl's sticking on Si(001) and Ge(001), with zero-point terms added and the lowest of our mechanisms for each, r²SCAN+rVV10 was off by 0.33 eV on average (98% of their mean size), and too low in each. On the same structures the error was 0.26 eV (77%) in HSE06-D3(BJ), 0.21 eV (62%) in rev-vdW-DF2, 0.19 eV (57%) in RPBE. An apparent activation energy of sticking is only a rough measure of the saddle's energy from the gas. RPBE has no dispersion term, so can put a state that dispersion binds, as it does a large adsorbed molecule, far too high. The methods' agreement is therefore also counted without it."], "members": [{"member": "GaAs", "note": "Its own record lists a doubt. ", "r²SCAN+rVV10": 1.47, "HSE06-D3(BJ)": 1.5, "rev-vdW-DF2": 1.34, "RPBE": 1.64, "ωB97M-V": 1.87}, {"member": "InAs", "note": "Its own record lists a doubt. ", "r²SCAN+rVV10": 1.36, "HSE06-D3(BJ)": 1.4, "rev-vdW-DF2": 1.25, "RPBE": 1.55, "ωB97M-V": 1.77}], "agreement": {"margin": 0.03, "all methods but RPBE": {"on_each_member's_sign": {"agree": 2, "disagree": 0}, "on_each_pair's_order": {"agree": 1, "disagree": 0}}, "all methods": {"on_each_member's_sign": {"agree": 2, "disagree": 0}, "on_each_pair's_order": {"agree": 1, "disagree": 0}}, "HSE06-D3(BJ) against r²SCAN+rVV10": {"on_each_member's_sign": {"agree": 2, "disagree": 0}, "on_each_pair's_order": {"agree": 1, "disagree": 0}, "mean_difference": 0.035, "mean_absolute_difference_as_percent_of_the_mean_size": 2.5, "mean_absolute_difference_in_changes_between_members_as_percent_of_their_mean_size": 9.1}, "rev-vdW-DF2 against r²SCAN+rVV10": {"on_each_member's_sign": {"agree": 2, "disagree": 0}, "on_each_pair's_order": {"agree": 1, "disagree": 0}, "mean_difference": -0.12, "mean_absolute_difference_as_percent_of_the_mean_size": 8.5, "mean_absolute_difference_in_changes_between_members_as_percent_of_their_mean_size": 18.2}, "ωB97M-V against r²SCAN+rVV10": {"on_each_member's_sign": {"agree": 2, "disagree": 0}, "on_each_pair's_order": {"agree": 1, "disagree": 0}, "mean_difference": 0.405, "mean_absolute_difference_as_percent_of_the_mean_size": 28.6, "mean_absolute_difference_in_changes_between_members_as_percent_of_their_mean_size": 9.1}, "RPBE against r²SCAN+rVV10": {"on_each_member's_sign": {"agree": 2, "disagree": 0}, "on_each_pair's_order": {"agree": 1, "disagree": 0}, "mean_difference": 0.18, "mean_absolute_difference_as_percent_of_the_mean_size": 12.7, "mean_absolute_difference_in_changes_between_members_as_percent_of_their_mean_size": 18.2}}}, {"quantity": "the adsorption energy, in eV", "methods_and_checks": ["Plane-wave PAW DFT on slabs in the DFT code, with no zero-point terms. A learned potential proposed the structures, r²SCAN+rVV10 converged them, and any other method is a single point on those. This sort of step missed our check against measurements. Against 3 measured activation energies of hydrides' and HCl's sticking on Si(001) and Ge(001), with zero-point terms added and the lowest of our mechanisms for each, r²SCAN+rVV10 was off by 0.33 eV on average (98% of their mean size), and too low in each. On the same structures the error was 0.26 eV (77%) in HSE06-D3(BJ), 0.21 eV (62%) in rev-vdW-DF2, 0.19 eV (57%) in RPBE. An apparent activation energy of sticking is only a rough measure of the saddle's energy from the gas. RPBE has no dispersion term, so can put a state that dispersion binds, as it does a large adsorbed molecule, far too high. The methods' agreement is therefore also counted without it."], "members": [{"member": "GaAs", "note": "Its own record lists a doubt. ", "r²SCAN+rVV10": -0.23, "HSE06-D3(BJ)": -0.33, "rev-vdW-DF2": -0.22, "RPBE": 0.03, "ωB97M-V": -0.23}, {"member": "InAs", "note": "Its own record lists a doubt. ", "r²SCAN+rVV10": -0.24, "HSE06-D3(BJ)": -0.33, "rev-vdW-DF2": -0.21, "RPBE": 0.16, "ωB97M-V": -0.27}], "agreement": {"margin": 0.03, "all methods but RPBE": {"on_each_member's_sign": {"agree": 2, "disagree": 0}, "on_each_pair's_order": {"agree": 0, "disagree": 0, "too_close_to_tell": 1}}, "all methods": {"on_each_member's_sign": {"agree": 0, "disagree": 1, "too_close_to_tell": 1}, "on_each_pair's_order": {"agree": 0, "disagree": 1}}, "HSE06-D3(BJ) against r²SCAN+rVV10": {"on_each_member's_sign": {"agree": 2, "disagree": 0}, "on_each_pair's_order": {"agree": 0, "disagree": 0, "too_close_to_tell": 1}, "mean_difference": -0.095, "mean_absolute_difference_as_percent_of_the_mean_size": 40.4, "mean_absolute_difference_in_changes_between_members_as_percent_of_their_mean_size": null}, "rev-vdW-DF2 against r²SCAN+rVV10": {"on_each_member's_sign": {"agree": 2, "disagree": 0}, "on_each_pair's_order": {"agree": 0, "disagree": 0, "too_close_to_tell": 1}, "mean_difference": 0.02, "mean_absolute_difference_as_percent_of_the_mean_size": 8.5, "mean_absolute_difference_in_changes_between_members_as_percent_of_their_mean_size": null}, "ωB97M-V against r²SCAN+rVV10": {"on_each_member's_sign": {"agree": 2, "disagree": 0}, "on_each_pair's_order": {"agree": 0, "disagree": 0, "too_close_to_tell": 1}, "mean_difference": -0.015, "mean_absolute_difference_as_percent_of_the_mean_size": 6.4, "mean_absolute_difference_in_changes_between_members_as_percent_of_their_mean_size": null}, "RPBE against r²SCAN+rVV10": {"on_each_member's_sign": {"agree": 0, "disagree": 1, "too_close_to_tell": 1}, "on_each_pair's_order": {"agree": 0, "disagree": 0, "too_close_to_tell": 1}, "mean_difference": 0.33, "mean_absolute_difference_as_percent_of_the_mean_size": 140.4, "mean_absolute_difference_in_changes_between_members_as_percent_of_their_mean_size": null}}}, {"quantity": "the reaction energy, in eV", "methods_and_checks": ["Plane-wave PAW DFT on slabs in the DFT code, with no zero-point terms. A learned potential proposed the structures, r²SCAN+rVV10 converged them, and any other method is a single point on those. This sort of step missed our check against measurements. Against 3 measured activation energies of hydrides' and HCl's sticking on Si(001) and Ge(001), with zero-point terms added and the lowest of our mechanisms for each, r²SCAN+rVV10 was off by 0.33 eV on average (98% of their mean size), and too low in each. On the same structures the error was 0.26 eV (77%) in HSE06-D3(BJ), 0.21 eV (62%) in rev-vdW-DF2, 0.19 eV (57%) in RPBE. An apparent activation energy of sticking is only a rough measure of the saddle's energy from the gas. RPBE has no dispersion term, so can put a state that dispersion binds, as it does a large adsorbed molecule, far too high. The methods' agreement is therefore also counted without it."], "members": [{"member": "GaAs", "note": "Its own record lists a doubt. ", "r²SCAN+rVV10": -0.15, "HSE06-D3(BJ)": -0.28, "rev-vdW-DF2": -0.11, "RPBE": 0.41, "ωB97M-V": -0.19}, {"member": "InAs", "note": "Its own record lists a doubt. ", "r²SCAN+rVV10": -0.2, "HSE06-D3(BJ)": -0.32, "rev-vdW-DF2": -0.15, "RPBE": 0.32, "ωB97M-V": -0.27}], "agreement": {"margin": 0.03, "all methods but RPBE": {"on_each_member's_sign": {"agree": 2, "disagree": 0}, "on_each_pair's_order": {"agree": 1, "disagree": 0}}, "all methods": {"on_each_member's_sign": {"agree": 0, "disagree": 2}, "on_each_pair's_order": {"agree": 1, "disagree": 0}}, "HSE06-D3(BJ) against r²SCAN+rVV10": {"on_each_member's_sign": {"agree": 2, "disagree": 0}, "on_each_pair's_order": {"agree": 1, "disagree": 0}, "mean_difference": -0.125, "mean_absolute_difference_as_percent_of_the_mean_size": 71.4, "mean_absolute_difference_in_changes_between_members_as_percent_of_their_mean_size": 20.0}, "rev-vdW-DF2 against r²SCAN+rVV10": {"on_each_member's_sign": {"agree": 2, "disagree": 0}, "on_each_pair's_order": {"agree": 1, "disagree": 0}, "mean_difference": 0.045, "mean_absolute_difference_as_percent_of_the_mean_size": 25.7, "mean_absolute_difference_in_changes_between_members_as_percent_of_their_mean_size": 20.0}, "ωB97M-V against r²SCAN+rVV10": {"on_each_member's_sign": {"agree": 2, "disagree": 0}, "on_each_pair's_order": {"agree": 1, "disagree": 0}, "mean_difference": -0.055, "mean_absolute_difference_as_percent_of_the_mean_size": 31.4, "mean_absolute_difference_in_changes_between_members_as_percent_of_their_mean_size": 60.0}, "RPBE against r²SCAN+rVV10": {"on_each_member's_sign": {"agree": 0, "disagree": 2}, "on_each_pair's_order": {"agree": 1, "disagree": 0}, "mean_difference": 0.54, "mean_absolute_difference_as_percent_of_the_mean_size": 308.6, "mean_absolute_difference_in_changes_between_members_as_percent_of_their_mean_size": 80.0}}}]}